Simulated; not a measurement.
{"formula": "CdIn2Br2Cl2", "space_group": "C2/m", "property": "band gap", "method": {"name": "HSE06, without phonons or spin–orbit coupling, but for the values that name the coupling", "program": "dft", "known_error": "In our tests on 31 oxides and halides of Zn, Cd, Ga, In, Ge, Sn or Sb, HSE06's gap was nearly always narrower than the measured one, by 0.55 eV on average."}, "notes": ["HSE06's band edges were sought on its k-mesh, at points where the ground state's bands lie at or near their edges, and where its own levels pointed to a narrower gap. So a place that symmetry doesn't fix is usually taken from those bands, and is only rough.", "Coordinates of k are in the reciprocal axes of the conventional cell."], "values": {"band_gap_eV": 2.88, "gap_type": "indirect, but nearly direct", "valence_top_at": "near k = (0.03, 0.29, 0.08)", "conduction_bottom_at": "near k = (0, 0.35, 0)", "least_direct_gap_eV": 2.9, "least_direct_gap_at": "near k = (0, 0.35, 0)", "band_gap_with_spin_orbit_eV": 2.87}, "structure": {"cell": {"a": 14.953, "b": 4.026, "c": 8.267, "beta": 121.36}, "sites": [["Cd", "2a", 0, 0, 0], ["In", "4i", 0.1371, 0, 0.5753], ["Br", "4i", 0.4556, 0, 0.1798], ["Cl", "4i", 0.1965, 0, 0.2832]], "relaxed_in": "r²SCAN+rVV10", "starting_structure": "a calculated one from the Alexandria database"}, "ground_state": {"method": "r²SCAN+rVV10", "program": "dft", "energy_above_hull_meV_per_atom": 36, "band_gap_eV": 2.44, "magnetic_order": "none"}, "notes_on_the_results": {"notes": ["At their nearest, the two edges' k-points lie 0.12 Å⁻¹ apart.", "The gap with spin–orbit coupling is HSE06's, less the 0.01 eV that the coupling takes from the gap in r²SCAN on this structure."]}, "run_times": {"this_property": ["HSE06 single point with band energies (7 atoms, 54 k-points, bands at 9 k-points): 15 s on 16 vCPUs (Intel Xeon).", "r²SCAN single point, 2 runs (7 atoms): 6 s (48 k-points) and 17 s (189 k-points) on 4 vCPUs (Intel Xeon).", "r²SCAN single point with band energies, 3 runs (7 atoms, 48 k-points): from 7 s (bands at 30 k-points) to 20 s (bands at 94 k-points) on 4 vCPUs (Intel Xeon), summing to 35 s.", "r²SCAN+SOC single point with band energies (7 atoms, 48 k-points, with a search for the band edges over many further k-points): 7 s on 16 vCPUs (Intel Xeon).", "Together these used 9.7 vCPU-minutes.", "Of these, the runs added for a study of the band edges with spin–orbit coupling (methods run: r²SCAN, r²SCAN+SOC) used 5.7 vCPU-minutes.", "A calculation may also rest on runs that weren't added for it."]}}